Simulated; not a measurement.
{"property": "binding energies and charge levels of a defect pair", "host": "diamond", "formula": "C", "space_group": "Fd-3m", "defect": "B on a site of C next to an interstitial H", "symbol": "B_C–H_i", "method": "The defects' values and the gaps are calculated by DFT, and not measured. The main ones are the hybrid HSE06's, with r²SCAN's beside them where those were obtained. The program is the DFT code, a plane-wave PAW code, at 420 eV, with one mean-value k-point in each supercell. In every functional the cell is held at r²SCAN's lattice, and the host's sites and the distances between them are r²SCAN's. At each charge r²SCAN relaxed many starts in the small cell (sites, bonds made or broken, spins and random moves), and the best of those in the main cell. HSE06 then relaxed the best few at the charges that might be stable, with further starts where a carrier might settle on one atom. In the main cell the lowest states' energies add r²SCAN's change from that k-point to a 2×2×2 mesh. Charged cells have Kumagai and Oba's correction (Phys. Rev. B 89, 195205), by our own code, with the static permittivity. Band edges are the perfect crystal's in the same functional, a hybrid's from a coarse mesh plus r²SCAN's change to a fine one, and they aren't shifted to the measured gap. As a check of the size, r²SCAN's lowest structures were relaxed again in the large cell. There is no spin–orbit coupling, dispersion term or vibrational energy. Each run's spin is collinear and fixed. Open shells with no net spin were tried only on dangling bonds in a covalent crystal, or where some moments had turned over by themselves. Holes on separate anions were mostly tried only with parallel spins, so their net spin is undecided.", "known_error": "Against 60 measured levels of pairs, most of them in Si and none a deep one in an oxide, this method's HSE06 missed by 0.09 eV on average and by at most 0.42, so close levels or spins may be in the wrong order, and 14 of the 60 came out metastable or at or beyond a band's edge. Against 18 measured binding energies HSE06 missed by 0.21 eV on average and by at most 0.74, nearly always binding too strongly. Other functionals' values weren't checked against measurements. Levels in wide-gap oxides and nitrides are probably less sure, since they move with the share of exact exchange. The large cell moved about 95% of r²SCAN's levels and bindings by 0.09 eV or less, though it tends to move a layered host's further. Searching 61 defects again, with three times the random moves, found a lower state in HSE06 for 5 of them, by 0.2 to 0.5 eV, and at 7 of 183 stable charges.", "definitions": "The two parts are nearest neighbours of their kinds of site, and an interstitial lies beside its partner or on an atom beside it. A binding energy is the separate parts' energy less the pair's, so it's positive where they attract. At a fixed charge the parts share it in the cheapest way that their counted states allow, which may leave a hole (h⁺) or an electron (e⁻) to the crystal. At a given Fermi level each has its own stable charge, and electrons come and go at that level. A neutral defect is the lowest of its neutral state and its charged ones with their carriers given to the crystal, at the band's edge or self-trapped. Each charge has the lowest sites, shape and spin that were found for it, so a level may join states on unlike sites. Levels are thermodynamic. Stable charges, structures and unlabelled values are HSE06's. A level at or just beyond an edge is of a localised state, and may lie inside the real gap, above all where HSE06's is too narrow. Another functional's values are for the same charges, from its own valence band, and may lie outside its own gap. They're left out where no such state was obtained in it, or its lowest isn't counted. A state isn't counted if a carrier has over 30% of its weight spread on the far half of the atoms, so shallow, hydrogen-like levels are missing, and such a donor or acceptor shows as charged across the gap. Nor is one in which the host breaks down at an extreme charge, by joining its anions with more holes than the parts bring or by further atoms leaving their sites, though most that have a milder charge's shape do count, as do most pairs with v_O at +2. Such states weren't searched in full. A state's energy is its cell's less the perfect cell's, with its electrons exchanged at the valence band's top and no reservoir for its atoms. Its nearest atoms are in Å from its middle. An atom's moment is the spin in its share of the cell, which can be a neighbour's dangling bond's. A small v is a vacancy.", "notes_with_values_in_HSE06_unless_they_name_another_method": ["Some of these results are doubtful; see the notes after them."], "band_gap_eV": {"HSE06": 5.3, "r2SCAN": 4.36}, "binding_energies": {"at_fixed_charge": [{"reaction": "B_C(-1) + H_i(+1) → B_C–H_i(0)", "binding_eV": {"HSE06": 2.6, "r2SCAN": 2.48, "r2SCAN_in_the_large_cell": 2.49}}, {"reaction": "B_C(-1) + H_i(0) → B_C–H_i(-1)", "binding_eV": {"HSE06": -0.08, "r2SCAN": -0.06, "r2SCAN_in_the_large_cell": -0.07}}, {"reaction": "B_C(-1) + H_i(-1) → B_C–H_i(-2)", "binding_eV": {"HSE06": -1.17, "r2SCAN": -1.12, "r2SCAN_in_the_large_cell": -1.11}}], "by_fermi_level_in_HSE06": [{"fermi_level": "the valence band's top", "reaction": "B_C(-1) + H_i(+1) → B_C–H_i(0)", "binding_eV": {"HSE06": 2.6}}, {"fermi_level": "mid-gap", "reaction": "B_C(-1) + H_i(0) → B_C–H_i(0) + e⁻", "binding_eV": {"HSE06": 1.49}}, {"fermi_level": "the conduction band's bottom", "reaction": "B_C(-1) + H_i(-1) → B_C–H_i(-2)", "binding_eV": {"HSE06": -1.17}}], "between_neutral_defects_in_HSE06": {"binding_eV": {"HSE06": 4.14}, "with_their_carriers_in_the_crystal": ["B_C(-1)"]}}, "stable_charges_in_HSE06": [0, -1, -2], "charge_transition_levels": [{"transition": "(0/-1)", "above_valence_band_eV": {"HSE06": 4.22, "r2SCAN": 3.52, "r2SCAN_in_the_large_cell": 3.51}, "below_conduction_band_in_HSE06_eV": 1.09}, {"transition": "(-1/-2)", "above_valence_band_eV": {"HSE06": 5.02, "r2SCAN": 4.41, "r2SCAN_in_the_large_cell": 4.38}, "below_conduction_band_in_HSE06_eV": 0.28}], "parts_alone": {"B_C": {"stable_charges_in_HSE06": [-1], "charge_transition_levels": []}, "H_i": {"stable_charges_in_HSE06": [1, 0, -1], "charge_transition_levels": [{"transition": "(+1/0)", "above_valence_band_eV": {"HSE06": 1.54, "r2SCAN": 0.97, "r2SCAN_in_the_large_cell": 0.95}, "below_conduction_band_in_HSE06_eV": 3.77}, {"transition": "(0/-1)", "above_valence_band_eV": {"HSE06": 3.93, "r2SCAN": 3.36, "r2SCAN_in_the_large_cell": 3.34}, "below_conduction_band_in_HSE06_eV": 1.38}]}}, "states": [{"method": "HSE06, with r²SCAN's change to the finer mesh in its energy", "charge": 0, "stable_for_fermi_levels_eV": [0.0, 4.22], "net_spin_μB": 0, "structure": "One H lies between the sites, with 1 C at 1.13 Å and 1 B at 1.20 Å. One B lies on a 4-fold site of C, with 1 H at 1.20 Å and 4 C at 1.53 to 1.87 Å. Those two atoms are 1.20 Å apart.", "energy_eV": {"HSE06": 81.909}, "of_which_Kumagai_Oba_correction_eV": 0, "nearest_atoms": ["H -0.13 0.13 -0.57", "B 0.13 -0.13 0.57", "C -0.93 0.93 -0.56", "C 0.98 0.88 1.36", "C -0.88 -0.98 1.36", "C 0.99 -0.99 -0.48", "C 0.03 1.78 -1.40", "C -1.78 -0.03 -1.40", "C 0.93 0.85 -2.25", "C -0.85 -0.93 -2.25", "C 1.84 -0.05 -1.36", "C 0.05 -1.84 -1.36"]}, {"method": "HSE06, with r²SCAN's change to the finer mesh in its energy", "charge": -1, "stable_for_fermi_levels_eV": [4.22, 5.02], "net_spin_μB": 1, "structure": "One H lies between the sites, with 2 C at 1.12 to 1.14 Å. One B lies on a 4-fold site of C, with 4 C at 1.54 to 1.59 Å and 1 H at 1.95 Å. Those two atoms are 1.95 Å apart. Of the host's other atoms, these have drawn apart: C–C from 1.54 to 2.26 Å. Its largest moments, in μB, are 0.35 on C, 0.30 on C and 0.12 on H.", "energy_eV": {"HSE06": 86.124}, "of_which_Kumagai_Oba_correction_eV": 0.302, "nearest_atoms": ["H -0.68 0.18 -0.68", "B 0.68 -0.18 0.68", "C -1.35 -0.42 -1.35", "C -0.07 0.94 -0.07", "C 1.58 0.71 1.58", "C -0.29 -1.11 1.53", "C 1.53 -1.11 -0.29", "C -0.30 -1.16 -2.09", "C -2.09 -1.16 -0.29", "C 0.67 1.64 -1.13", "C -1.13 1.64 0.67", "C -2.09 0.64 -2.09"]}, {"method": "HSE06, with r²SCAN's change to the finer mesh in its energy", "charge": -2, "stable_for_fermi_levels_eV": [5.02, 5.3], "net_spin_μB": 0, "structure": "One H lies between the sites, with 2 C at 1.11 to 1.22 Å. One B lies on a 4-fold site of C, with 4 C at 1.52 to 1.59 Å and 1 H at 1.96 Å. Those two atoms are 1.96 Å apart. Of the host's other atoms, these have drawn apart: C–C from 1.54 to 2.33 Å.", "energy_eV": {"HSE06": 91.144}, "of_which_Kumagai_Oba_correction_eV": 1.197, "nearest_atoms": ["H -0.68 0.21 -0.68", "B 0.68 -0.21 0.68", "C -0.06 0.90 -0.06", "C -1.39 -0.50 -1.38", "C 1.59 0.67 1.59", "C 1.53 -1.15 -0.28", "C -0.28 -1.15 1.53", "C 0.68 1.60 -1.11", "C -1.11 1.60 0.68", "C -2.08 0.58 -2.08", "C -0.31 -1.20 -2.08", "C -2.09 -1.20 -0.30"]}], "search": {"charges_tried": [-4, -3, -2, -1, 0, 1, 2], "r2SCAN_relaxations_in_the_small_cell": 269, "r2SCAN_relaxations_in_the_main_cell": 12, "HSE06_relaxations": 4}, "host_crystal": {"lattice": "relaxed in r²SCAN", "primitive_cell_Å": ["0.0000 1.7800 -1.7800", "-1.7800 -1.7800 0.0000", "0.0000 1.7800 1.7800"], "atoms_Å": ["C -1.3350 0.4450 -1.3350", "C -0.4450 1.3350 1.3350"], "static_permittivity_in_r2SCAN_xx_yy_zz": [5.8, 5.8, 5.8], "supercells": {"small": {"atoms": 96, "nearest_image_Å": 8.7}, "main": {"atoms": 216, "nearest_image_Å": 10.7, "matrix": [[-3, 0, 3], [-3, 0, -3], [-3, -6, -3]], "k_point": [0.23, -0.23, -0.25]}, "large": {"atoms": 512, "nearest_image_Å": 14.2}}}, "notes_on_the_results": {"notes_with_values_in_HSE06_unless_they_name_another_method": ["B_C(0) has a state whose carrier is too diffuse for this cell (32% of it is on the far half of the atoms), which isn't counted. As the cell gives it, it would be stable by up to 0.30 eV, so a level near that band may be missing."]}, "run_times": ["search of many r²SCAN relaxations, four at a time, in the small cell, 11 runs (96 to 97 atoms): 237 to 575 s each on 16 vCPUs (AMD EPYC).", "r²SCAN relaxation, in the main cell, 13 runs: 29 to 115 s each on 8 vCPUs (AMD EPYC).", "HSE06 band edges, in the primitive cell (2 atoms): 8 s on 32 vCPUs (AMD EPYC).", "r²SCAN band edges, in the primitive cell, 2 runs (2 atoms): 6 to 27 s each on 32 vCPUs (AMD EPYC).", "HSE06 relaxation, in the main cell, 5 runs: 4 to 9 s each on one H100.", "r²SCAN single point, in the main cell on 2×2×2 k-points, 7 runs: 33 to 70 s each on 16 vCPUs (AMD EPYC).", "r²SCAN single point, in the main cell, 3 runs: 25 to 40 s each on 8 vCPUs (AMD EPYC).", "r²SCAN relaxation, in the large cell: 44 s on 32 vCPUs (AMD EPYC).", "r²SCAN relaxation, in the large cell, 3 runs: 6 to 8 s each on one H100."]}